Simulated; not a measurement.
{"formula": "Ba3P6O6N8", "space_group": "P-3", "property": "point defect", "of": {"defect": "N on O's site"}, "method": {"name": "HSE06 supercell at one k-point, with the atoms held where r²SCAN left them after a search in PBEsol, and corrected for its size", "program": "VASP 6.6.1, with our DFT code for the band gap and the permittivities, and pydefect 0.10.1 for the correction"}, "notes": ["Charges from +1 to −1 were calculated, in a supercell of 69 atoms whose images lie 9.8 Å apart. There, at one mean-value k-point, away from Γ, VASP relaxed ten defect structures with PBEsol, and then, with r²SCAN, the best at each charge that the defect held. A relaxation stops, often at its first step in the second functional, once it is predicted to gain under 4 meV more in the first or 8 meV in the second, and that gain is counted. One that runs out of steps may have up to 50 meV left. The size correction (after Kumagai and Oba) uses a static permittivity of 9.9 to 11.0 by axis.", "Each charge's spin was chosen at a k-point that splits degenerate levels, and in PBEsol unless another came close there, so a higher one may be the true one. Only the nearest neighbours are listed, so longer bonds may be left out.", "The remaining notes are on the crystal's structure and ground state.", "The gap in r²SCAN is typically 20 to 30% too narrow, by our tests."], "caution": "Some of these results are doubtful; see the notes after them.", "structure": {"cell": {"a": 7.419, "c": 6.333}, "sites": [["Ba", "1a", 0, 0, 0], ["Ba", "2d", "1/3", "2/3", 0.1146], ["P", "6g", 0.1763, 0.4002, 0.6027], ["O", "6g", 0.0772, 0.3679, 0.8211], ["N", "2d", "1/3", "2/3", 0.5724], ["N", "6g", 0.0229, 0.3283, 0.4019]], "relaxed_in": "r²SCAN", "starting_structure": "a measured one from the Crystallography Open Database"}, "values": {"host_band_gap_eV": 6.03, "stable_charges": [1, 0, -1], "transition_levels": [{"charges": "+1/0", "above_valence_band_eV": 0.06, "below_conduction_band_eV": 5.97}, {"charges": "0/-1", "above_valence_band_eV": 1.33, "below_conduction_band_eV": 4.69}]}, "ground_state": {"method": "r²SCAN", "program": "our DFT code", "energy_above_hull_meV_per_atom": 0, "magnetic_order": "none"}, "notes_on_the_results": {"notes": ["VASP then ran HSE06 on three of the defect's structures and on the perfect cell, with the atoms held. Those are the states that were stable in r²SCAN or might become so, and the hybrid hasn't tested any other charge. The valence-band top is the perfect cell's highest level, moved by r²SCAN's step from its k-point to the true top, and the gap of 6.0 eV is HSE06's by our DFT code.", "As the Fermi level rises through the gap, the defect's charge goes from +1 to 0, then −1. (+1/0) lies 0.06 eV above the valence-band top and 5.97 eV below the conduction-band bottom. (0/−1) lies 1.33 eV above the valence-band top and 4.69 eV below the conduction-band bottom.", "Counting from the valence-band top, the study from r²SCAN's energies, in the same gap, has (+1/0) at 0.33 eV; (0/−1) at 1.41 eV.", "At a charge of −1, it has 1 P at 1.54 Å, where O had 1 P at 1.53 Å. At a charge of 0, with one unpaired electron and 78% of the atoms' spin on one N, it has 1 P at 1.61 Å, where O had 1 P at 1.53 Å. At a charge of +1, with two unpaired electrons and 66% of the atoms' spin on one N, it has 1 P at 1.64 Å, where O had 1 P at 1.53 Å.", "At a charge of +1, HSE06 leaves a force of 1.9 eV/Å, net of any in the perfect cell, on an atom, so that state might gain up to some tenths of an eV by relaxing.", "The level (+1/0) lies so near the valence-band top that the charge +1 may not be stable. In the study in r²SCAN, the last hole at a charge of +1 is bound hardly more deeply, if at all, than one that traps itself in the perfect crystal, which gains 0.23 eV with its self-interaction avoided. So it may belong or pass to the host, and that charge may not be stable. HSE06 often makes so wide a gap too narrow, by a few tenths of an eV or, in the widest, by over 2 eV, so levels may lie further from one edge or both than is given, and one just inside the true gap may be missed."], "on_the_method": {"known_error": "This sort of defect wasn't checked systematically, but donors' levels deeper than 0.1 eV were 0.3 eV from measured ones on average, and anion vacancies' 0.5 eV."}}, "run_times": {"this_property": ["Our DFT code, r²SCAN single point (23 atoms, 36 k-points): 11 s on 4 vCPUs (AMD EPYC).", "Our DFT code, HSE06 single point with band energies (23 atoms, 18 k-points, bands at 2 k-points): 61 s on 16 vCPUs (AMD EPYC).", "Our DFT code, r²SCAN single point with band energies (23 atoms, 80 k-points, bands at 4 k-points): 15 s on 4 vCPUs (AMD EPYC).", "Our DFT code, r²SCAN DFPT Γ-point phonons, permittivity and Born charges with their ground state (23 atoms, 36 k-points, further k-points of its own for the field's response): 33 s on 16 vCPUs (AMD EPYC).", "pydefect, finite-size charge corrections, 11 runs: 2 to 3 s each on 4 vCPUs (AMD EPYC), summing to 31 s.", "Its runs, timed or not, include those on the perfect crystal, and the semilocal search for the defect's structures."]}}